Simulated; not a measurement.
{"formula": "RuBrCl5", "space_group": "C2/c", "property": "Mössbauer parameters", "of": {"nucleus": "99Ru"}, "method": {"name": "r²SCAN+rVV10", "program": "dft", "known_error": "In our tests its isomer shifts missed 11 measured ones by 0.06 mm/s on average, of a range of 1.9."}, "notes": ["The parameters are for atoms at rest. Velocities are for the γ ray of 89.4 keV. The coupling is eQVzz, for the excited level's tabulated quadrupole moment Q of +231 mb (Stone, IAEA, INDC(NDS)-0833, 2021).", "The hyperfine field rests on the calculated magnetic order, leaves out its orbital and dipolar parts, which can be as large, and isn't given as a value. In our tests on two oxides, with parallel spins, it was 0.9 and 2.9 times the measured one.", "The isomer shift is against Ru metal, from the density at the nucleus by a straight line that is fitted to the measured shifts of 11 sites. Four of those are complex ions, which we calculated in salts of our own choice. We haven't compared this nucleus's calculated couplings with measured ones.", "The gradients are those of the magnetic state, whose order, uneven filling of the orbitals or slight distortion can give a site a gradient or an asymmetry that the structure's symmetry forbids.", "The gradient at Ru depends on how its open d shell is filled, which spin–orbit coupling, left out here, can change. In our tests on four salts of Fe with nearly degenerate d orbitals, the splittings were mostly 1.6 to 3 times too large.", "The remaining notes are on the crystal's structure and ground state.", "Without a U, the gap in r²SCAN+rVV10 of a compound with moments on an open d shell can be several times too narrow.", "r²SCAN+rVV10 can choose the wrong magnetic order, or give one to a crystal that really has none."], "caution": "The crystal's structure or ground state is in some doubt; see the notes after the results.", "values": {"sites": {"Ru": {"isomer_shift_mm_per_s": -0.4, "quadrupole_coupling_mm_per_s": 0.53, "Vzz_1e21_V_per_m2": 6.83, "asymmetry": 0.41, "Vzz_axis": "at 37° to its shortest bond (to Cl)", "contact_hyperfine_field_T": null}}}, "structure": {"cell": {"a": 11.275, "b": 7.883, "c": 8.486, "beta": 109.84}, "sites": [["Ru", "4a", 0, 0, 0], ["Br", "4b", 0, 0.5, 0], ["Cl", "4e", 0, 0.1375, 0.25], ["Cl", "8f", 0.0961, 0.2469, 0.9446], ["Cl", "8f", 0.1949, 0.105, 0.6329]], "relaxed_in": "r²SCAN+rVV10", "starting_structure": "a calculated one from the Alexandria database"}, "ground_state": {"method": "r²SCAN+rVV10", "program": "dft", "energy_above_hull_meV_per_atom": 17, "magnetic_order": "antiferromagnetic"}, "notes_on_the_results": {"notes": ["At Ru the calculation gives a contact hyperfine field of size 29.7 T.", "By Löwdin's projections, Ru's d orbitals hold 6.63 electrons, and dxy + dx²−y² − (dxz + dyz)/2 − dz² is +0.34, with z along the axis of Vzz. These counts move charge from anions to cations, so they compare only between sites with like neighbours, and to about 0.03 electron. A positive imbalance makes Vzz more positive, but uneven p orbitals, which aren't counted, often outweigh it.", "The remaining notes are on the crystal's structure and ground state.", "The ground state leaves out spin–orbit coupling, which is strong on Ru, and can change or remove the moments, and with them the order and any gap."]}, "run_times": {"this_property": ["r²SCAN+rVV10 single point with electric field gradients (28 atoms, 72 k-points, spin-polarised): 67 s on 16 vCPUs (Intel Xeon).", "r²SCAN+rVV10 single point (28 atoms, 72 k-points, spin-polarised): 60 s on 16 vCPUs (Intel Xeon).", "Together these used 34 vCPU-minutes."]}}